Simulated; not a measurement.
{"material": "amorphous Sr₂Y₂O₅ on 4H-SiC", "family": "amorphous insulators on GaN and silicon carbide", "design": {"channel": "4H-SiC", "host": "Y", "guest": "Sr", "share": 0.5, "nitrogen": 0}, "what": "one periodic stack of amorphous Sr₂Y₂O₅ and 4H-SiC(0001), with two interfaces", "formula": "Sr20Y20C120H24O62Si120", "method": "Quenched from the melt with the learned potential PET-MAD, and partly relaxed in r²SCAN with the channel's inner planes held. The barriers use this stack's line-up, HSE06 edges for the channel, and dielectric-dependent PBE0 edges for the vibrating glass. The channel is two mirrored halves, whose backs are capped with hydrogen and face each other across a gap.", "check_against_measurements": {"summary": "Barriers for holes were compared with 18 photoemission values from three groups, mostly of simple oxides on GaN. A change of insulator within one group's values was 0.63 eV off, against 1.03 eV for predicting no change, but among the metal oxides alone it was hardly better than predicting no change. Barriers for electrons failed the same check (1.6 eV off, no better than no change), and oxynitrides, the interface's own dipole and the other properties are unchecked.", "properties": {"barrier for holes": {"bar": "missed, with an error in a change of 0.63 eV, where 0.5 was allowed and predicting no change gives 1.03", "least_change_taken_as_resolved": "0.65 eV"}}, "failed": {"barrier for electrons": "an error in a change of 1.63 eV, against a bar of 0.50 and 1.60 for predicting no change"}}, "known_limit": "Against 12 measured cases on GaN and SiC, ten of this method's conduction edges were within about 0.8 eV, as often high as low. MgO's was about 3 eV too low, and that of an oxide of Al and Ti 1.5 eV too high. So a change in the barrier for electrons between insulators was no better than predicting none.", "caveats": ["By our own rule, a cell is partly crystallised if its cations' strongest Bragg peak is over half a perfect crystal's. Glassy ones have 0.15 to 0.4 of it, and some lie between.", "The hybrid's gaps of these glasses can miss those of real films by about 2 eV either way. Silica's is 9.9 eV against a measured 8.9 (Afanas'ev and Stesmans, 2000), and MgO's barriers on GaN are 2.3 eV for holes and 0.1 for electrons, against a measured 1.2 and 2.8 (Supardan and colleagues, 2019)."], "quench_ps": 14.1, "partly_crystallised": false, "strongest_bragg_peak_of_the_cations": 0.289, "barriers_ev": {"electrons": -0.867, "holes": 2.837}, "r2scan_gap_at_one_k_point_ev": 1.297, "largest_force_left_ev_angstrom": 0.429, "structure_from_learned_potential": {"lattice_angstrom": [[9.228, 5.328, 0.0], [-9.228, 5.328, 0.0], [0.0, 0.0, 48.401]], "sites_fractional": [["Si", 0.9964, 0.5026, 0.5668], ["Si", 0.164, 0.8338, 0.5655], ["Si", 0.0038, 0.0008, 0.5673], ["Si", 0.1644, 0.3374, 0.5663], ["Si", 0.3373, 0.6725, 0.5684], ["Si", 0.3307, 0.1723, 0.5647], ["Si", 0.4965, 0.5001, 0.5659], ["Si", 0.669, 0.8378, 0.5677], ["Si", 0.4987, 0.006, 0.5667], ["Si", 0.6615, 0.3357, 0.5663], ["Si", 0.8307, 0.6665, 0.5659], ["Si", 0.8333, 0.17, 0.5664], ["C", 0.1672, 0.6677, 0.554], ["C", 0.3311, 0.0027, 0.5531], ["C", 0.164, 0.1701, 0.5527], ["C", 0.3326, 0.5041, 0.5535], ["C", 0.5024, 0.8389, 0.5544], ["C", 0.4982, 0.3362, 0.5522], ["C", 0.6647, 0.6691, 0.5538], ["C", 0.8349, 0.0021, 0.5542], ["C", 0.6658, 0.1697, 0.5534], ["C", 0.8307, 0.5009, 0.553], ["C", 0.9976, 0.8326, 0.5529], ["C", 0.9983, 0.3371, 0.5533], ["Si", 0.1669, 0.6664, 0.5147], ["Si", 0.333, 0.0003, 0.5142], ["Si", 0.1658, 0.1672, 0.5142], ["Si", 0.3331, 0.5009, 0.5146], ["Si", 0.5005, 0.8342, 0.5149], ["Si", 0.4998, 0.334, 0.5138], ["Si", 0.6662, 0.6673, 0.5145], ["Si", 0.8335, 0.0001, 0.5148], ["Si", 0.6665, 0.167, 0.5144], ["Si", 0.833, 0.5, 0.5143], ["Si", 0.9994, 0.8332, 0.5142], ["Si", 0.9997, 0.3341, 0.5144], ["C", 0.1667, 0.5, 0.5013], ["C", 0.3333, 0.8333, 0.5013], ["C", 0.1667, 1.0, 0.5013], ["C", 0.3333, 0.3333, 0.5013], ["C", 0.5, 0.6667, 0.5013], ["C", 0.5, 0.1667, 0.5013], ["C", 0.6667, 0.5, 0.5013], ["C", 0.8333, 0.8333, 0.5013], ["C", 0.6667, 1.0, 0.5013], ["C", 0.8333, 0.3333, 0.5013], ["C", 0.0, 0.6667, 0.5013], ["C", 0.0, 0.1667, 0.5013], ["Si", 0.1667, 0.5, 0.4621], ["Si", 0.3333, 0.8333, 0.4621], ["Si", 0.1667, 1.0, 0.4621], ["Si", 0.3333, 0.3333, 0.4621], ["Si", 0.5, 0.6667, 0.4621], ["Si", 0.5, 0.1667, 0.4621], ["Si", 0.6667, 0.5, 0.4621], ["Si", 0.8333, 0.8333, 0.4621], ["Si", 0.6667, 1.0, 0.4621], ["Si", 0.8333, 0.3333, 0.4621], ["Si", 0.0, 0.6667, 0.4621], ["Si", 0.0, 0.1667, 0.4621], ["C", 0.1667, 0.6667, 0.4491], ["C", 0.3333, 0.0, 0.4491], ["C", 0.1667, 0.1667, 0.4491], ["C", 0.3333, 0.5, 0.4491], ["C", 0.5, 0.8333, 0.4491], ["C", 0.5, 0.3333, 0.4491], ["C", 0.6667, 0.6667, 0.4491], ["C", 0.8333, 0.0, 0.4491], ["C", 0.6667, 0.1667, 0.4491], ["C", 0.8333, 0.5, 0.4491], ["C", 0.0, 0.8333, 0.4491], ["C", 0.0, 0.3333, 0.4491], ["Si", 0.1667, 0.6667, 0.4101], ["Si", 0.3333, 0.0, 0.4101], ["Si", 0.1667, 0.1667, 0.4101], ["Si", 0.3333, 0.5, 0.4101], ["Si", 0.5, 0.8333, 0.4101], ["Si", 0.5, 0.3333, 0.4101], ["Si", 0.6667, 0.6667, 0.4101], ["Si", 0.8333, 0.0, 0.4101], ["Si", 0.6667, 0.1667, 0.4101], ["Si", 0.8333, 0.5, 0.4101], ["Si", 0.0, 0.8333, 0.4101], ["Si", 0.0, 0.3333, 0.4101], ["C", 1.0, 0.5, 0.3972], ["C", 0.1667, 0.8333, 0.3972], ["C", 0.0, 0.0, 0.3972], ["C", 0.1667, 0.3333, 0.3972], ["C", 0.3333, 0.6667, 0.3972], ["C", 0.3333, 0.1667, 0.3972], ["C", 0.5, 0.5, 0.3972], ["C", 0.6667, 0.8333, 0.3972], ["C", 0.5, 1.0, 0.3972], ["C", 0.6667, 0.3333, 0.3972], ["C", 0.8333, 0.6667, 0.3972], ["C", 0.8333, 0.1667, 0.3972], ["Si", 1.0, 0.5, 0.3581], ["Si", 0.1667, 0.8333, 0.3581], ["Si", 0.0, 0.0, 0.3581], ["Si", 0.1667, 0.3333, 0.3581], ["Si", 0.3333, 0.6667, 0.3581], ["Si", 0.3333, 0.1667, 0.3581], ["Si", 0.5, 0.5, 0.3581], ["Si", 0.6667, 0.8333, 0.3581], ["Si", 0.5, 1.0, 0.3581], ["Si", 0.6667, 0.3333, 0.3581], ["Si", 0.8333, 0.6667, 0.3581], ["Si", 0.8333, 0.1667, 0.3581], ["C", 0.1667, 0.6667, 0.3451], ["C", 0.3333, 0.0, 0.3451], ["C", 0.1667, 0.1667, 0.3451], ["C", 0.3333, 0.5, 0.3451], ["C", 0.5, 0.8333, 0.3451], ["C", 0.5, 0.3333, 0.3451], ["C", 0.6667, 0.6667, 0.3451], ["C", 0.8333, 0.0, 0.3451], ["C", 0.6667, 0.1667, 0.3451], ["C", 0.8333, 0.5, 0.3451], ["C", 0.0, 0.8333, 0.3451], ["C", 0.0, 0.3333, 0.3451], ["H", 0.1667, 0.6667, 0.323], ["H", 0.3333, 0.0, 0.323], ["H", 0.1667, 0.1667, 0.323], ["H", 0.3333, 0.5, 0.323], ["H", 0.5, 0.8333, 0.323], ["H", 0.5, 0.3333, 0.323], ["H", 0.6667, 0.6667, 0.323], ["H", 0.8333, 0.0, 0.323], ["H", 0.6667, 0.1667, 0.323], ["H", 0.8333, 0.5, 0.323], ["H", 0.0, 0.8333, 0.323], ["H", 0.0, 0.3333, 0.323], ["Si", 0.999, 0.5011, 0.9995], ["Si", 0.1649, 0.8325, 0.9975], ["Si", 0.998, 0.0029, 0.9998], ["Si", 0.1674, 0.3355, 0.9977], ["Si", 0.3343, 0.6691, 0.9994], ["Si", 0.3343, 0.1663, 0.0077], ["Si", 0.5013, 0.5038, 0.9999], ["Si", 0.6721, 0.8348, 0.9999], ["Si", 0.5026, 0.9954, 0.9983], ["Si", 0.6667, 0.3329, 1.0], ["Si", 0.8344, 0.6684, 0.999], ["Si", 0.829, 0.1653, 0.9994], ["C", 0.1671, 0.669, 0.0124], ["C", 0.3345, 0.9983, 0.0119], ["C", 0.1675, 0.169, 0.0126], ["C", 0.3319, 0.5001, 0.0123], ["C", 0.5022, 0.8325, 0.0131], ["C", 0.5003, 0.3348, 0.0135], ["C", 0.6685, 0.6669, 0.0132], ["C", 0.8344, 0.0025, 0.0136], ["C", 0.6635, 0.1651, 0.0129], ["C", 0.8324, 0.5007, 0.013], ["C", 0.0011, 0.8363, 0.0122], ["C", 0.0003, 0.3328, 0.012], ["Si", 0.1664, 0.667, 0.0514], ["Si", 0.3336, 0.9985, 0.0522], ["Si", 0.1659, 0.1675, 0.0525], ["Si", 0.3327, 0.5005, 0.0515], ["Si", 0.5008, 0.8332, 0.0517], ["Si", 0.5009, 0.3344, 0.0529], ["Si", 0.6672, 0.6671, 0.0518], ["Si", 0.8331, 0.0001, 0.052], ["Si", 0.6665, 0.1661, 0.0517], ["Si", 0.8335, 0.5003, 0.0517], ["Si", 0.9997, 0.8331, 0.0514], ["Si", 0.0002, 0.3336, 0.0513], ["C", 0.1667, 0.5, 0.0649], ["C", 0.3333, 0.8333, 0.0649], ["C", 0.1667, 1.0, 0.0649], ["C", 0.3333, 0.3333, 0.0649], ["C", 0.5, 0.6667, 0.0649], ["C", 0.5, 0.1667, 0.0649], ["C", 0.6667, 0.5, 0.0649], ["C", 0.8333, 0.8333, 0.0649], ["C", 0.6667, 1.0, 0.0649], ["C", 0.8333, 0.3333, 0.0649], ["C", 0.0, 0.6667, 0.0649], ["C", 0.0, 0.1667, 0.0649], ["Si", 0.1667, 0.5, 0.104], ["Si", 0.3333, 0.8333, 0.104], ["Si", 0.1667, 1.0, 0.104], ["Si", 0.3333, 0.3333, 0.104], ["Si", 0.5, 0.6667, 0.104], ["Si", 0.5, 0.1667, 0.104], ["Si", 0.6667, 0.5, 0.104], ["Si", 0.8333, 0.8333, 0.104], ["Si", 0.6667, 1.0, 0.104], ["Si", 0.8333, 0.3333, 0.104], ["Si", 0.0, 0.6667, 0.104], ["Si", 0.0, 0.1667, 0.104], ["C", 0.1667, 0.6667, 0.1171], ["C", 0.3333, 0.0, 0.1171], ["C", 0.1667, 0.1667, 0.1171], ["C", 0.3333, 0.5, 0.1171], ["C", 0.5, 0.8333, 0.1171], ["C", 0.5, 0.3333, 0.1171], ["C", 0.6667, 0.6667, 0.1171], ["C", 0.8333, 0.0, 0.1171], ["C", 0.6667, 0.1667, 0.1171], ["C", 0.8333, 0.5, 0.1171], ["C", 0.0, 0.8333, 0.1171], ["C", 0.0, 0.3333, 0.1171], ["Si", 0.1667, 0.6667, 0.1561], ["Si", 0.3333, 0.0, 0.1561], ["Si", 0.1667, 0.1667, 0.1561], ["Si", 0.3333, 0.5, 0.1561], ["Si", 0.5, 0.8333, 0.1561], ["Si", 0.5, 0.3333, 0.1561], ["Si", 0.6667, 0.6667, 0.1561], ["Si", 0.8333, 0.0, 0.1561], ["Si", 0.6667, 0.1667, 0.1561], ["Si", 0.8333, 0.5, 0.1561], ["Si", 0.0, 0.8333, 0.1561], ["Si", 0.0, 0.3333, 0.1561], ["C", 1.0, 0.5, 0.169], ["C", 0.1667, 0.8333, 0.169], ["C", 0.0, 0.0, 0.169], ["C", 0.1667, 0.3333, 0.169], ["C", 0.3333, 0.6667, 0.169], ["C", 0.3333, 0.1667, 0.169], ["C", 0.5, 0.5, 0.169], ["C", 0.6667, 0.8333, 0.169], ["C", 0.5, 1.0, 0.169], ["C", 0.6667, 0.3333, 0.169], ["C", 0.8333, 0.6667, 0.169], ["C", 0.8333, 0.1667, 0.169], ["Si", 1.0, 0.5, 0.2081], ["Si", 0.1667, 0.8333, 0.2081], ["Si", 0.0, 0.0, 0.2081], ["Si", 0.1667, 0.3333, 0.2081], ["Si", 0.3333, 0.6667, 0.2081], ["Si", 0.3333, 0.1667, 0.2081], ["Si", 0.5, 0.5, 0.2081], ["Si", 0.6667, 0.8333, 0.2081], ["Si", 0.5, 1.0, 0.2081], ["Si", 0.6667, 0.3333, 0.2081], ["Si", 0.8333, 0.6667, 0.2081], ["Si", 0.8333, 0.1667, 0.2081], ["C", 0.1667, 0.6667, 0.2211], ["C", 0.3333, 0.0, 0.2211], ["C", 0.1667, 0.1667, 0.2211], ["C", 0.3333, 0.5, 0.2211], ["C", 0.5, 0.8333, 0.2211], ["C", 0.5, 0.3333, 0.2211], ["C", 0.6667, 0.6667, 0.2211], ["C", 0.8333, 0.0, 0.2211], ["C", 0.6667, 0.1667, 0.2211], ["C", 0.8333, 0.5, 0.2211], ["C", 0.0, 0.8333, 0.2211], ["C", 0.0, 0.3333, 0.2211], ["H", 0.1667, 0.6667, 0.2432], ["H", 0.3333, 0.0, 0.2432], ["H", 0.1667, 0.1667, 0.2432], ["H", 0.3333, 0.5, 0.2432], ["H", 0.5, 0.8333, 0.2432], ["H", 0.5, 0.3333, 0.2432], ["H", 0.6667, 0.6667, 0.2432], ["H", 0.8333, 0.0, 0.2432], ["H", 0.6667, 0.1667, 0.2432], ["H", 0.8333, 0.5, 0.2432], ["H", 0.0, 0.8333, 0.2432], ["H", 0.0, 0.3333, 0.2432], ["O", 0.3874, 0.6608, 0.7867], ["Y", 0.4169, 0.6525, 0.6944], ["Y", 0.0144, 0.8708, 0.9381], ["O", 0.9352, 0.9821, 0.9065], ["Sr", 0.166, 0.5317, 0.6319], ["Sr", 0.9677, 0.4072, 0.8743], ["O", 0.0026, 0.024, 0.9665], ["Sr", 0.426, 0.8912, 0.7721], ["O", 0.1672, 0.8416, 0.9643], ["O", 0.2365, 0.4246, 0.8323], ["O", 0.2136, 0.6205, 0.8747], ["Sr", 0.9429, 0.6748, 0.7694], ["O", 0.6196, 0.3988, 0.9128], ["O", 0.2216, 0.023, 0.9121], ["O", 0.8721, 0.3225, 0.918], ["O", 0.675, 0.8375, 0.6025], ["O", 0.5237, 0.9343, 0.9026], ["O", 0.3826, 0.9073, 0.8232], ["O", 0.6661, 0.3508, 0.7121], ["O", 0.6517, 0.3358, 0.5997], ["Y", 0.79, 0.3142, 0.6268], ["O", 0.5019, 0.4976, 0.967], ["O", 0.5711, 0.5818, 0.8534], ["Y", 0.5884, 0.3912, 0.8682], ["O", 0.6858, 0.4825, 0.7782], ["O", 0.1648, 0.3442, 0.5999], ["O", 0.4903, 0.0157, 0.6006], ["Y", 0.8284, 0.4984, 0.9377], ["O", 0.3696, 0.3226, 0.8832], ["Sr", 0.6171, 0.1582, 0.9319], ["O", 0.168, 0.9201, 0.7811], ["O", 0.3379, 0.6726, 0.9658], ["Sr", 0.2131, 0.644, 0.8226], ["O", 0.077, 0.2166, 0.7764], ["O", 0.8454, 0.6754, 0.9653], ["O", 0.8229, 0.6592, 0.6], ["O", 0.1174, 0.3012, 0.6556], ["O", 0.2209, 0.8207, 0.6542], ["Sr", 0.4789, 0.5098, 0.8042], ["Y", 0.3168, 0.3324, 0.6286], ["Y", 0.655, 0.6566, 0.6272], ["O", 0.376, 0.2332, 0.7862], ["O", 0.9176, 0.5085, 0.6556], ["Y", 0.9607, 0.1653, 0.9352], ["O", 0.4619, 0.5358, 0.6576], ["O", 0.6314, 0.1383, 0.7628], ["O", 0.1654, 0.3263, 0.9636], ["O", 0.1269, 0.3095, 0.9023], ["O", 0.8138, 0.1567, 0.9662], ["O", 0.5334, 0.206, 0.8413], ["Sr", 0.9188, 0.0694, 0.6332], ["O", 0.1597, 0.8331, 0.5993], ["O", 0.0174, 0.9959, 0.6004], ["Y", 0.4216, 0.3885, 0.9298], ["O", 0.4973, 0.9765, 0.9651], ["Y", 0.5577, 0.2866, 0.7541], ["Sr", 0.5954, 0.0188, 0.854], ["O", 0.6114, 0.8414, 0.6843], ["Y", 0.1907, 0.1066, 0.7603], ["Sr", 0.5342, 0.8889, 0.6342], ["O", 0.3332, 0.7542, 0.7228], ["Sr", 0.7726, 0.3633, 0.8132], ["Y", 0.3161, 0.0163, 0.625], ["Sr", 0.6825, 0.0846, 0.7012], ["Y", 0.8838, 0.504, 0.6997], ["O", 0.9653, 0.7185, 0.7184], ["Sr", 0.8287, 0.838, 0.6994], ["O", 0.6869, 0.8377, 0.9667], ["O", 0.4931, 0.4939, 0.5998], ["Sr", 0.1633, 0.5092, 0.934], ["O", 0.3083, 0.4366, 0.7151], ["O", 0.8204, 0.5077, 0.8532], ["Y", 0.0905, 0.2848, 0.6984], ["O", 0.4257, 0.5837, 0.916], ["O", 0.0062, 0.498, 0.7841], ["O", 0.7099, 0.1308, 0.6549], ["O", 0.3301, 0.1712, 0.6557], ["Y", 0.1499, 0.1287, 0.8851], ["O", 0.1283, 0.0707, 0.8401], ["Y", 0.0614, 0.2202, 0.821], ["Sr", 0.8488, 0.7327, 0.8715], ["Y", 0.3191, 0.0691, 0.8203], ["Sr", 0.4465, 0.3279, 0.6919], ["Y", 0.3493, 0.5149, 0.8732], ["Sr", 0.2244, 0.8839, 0.7023], ["O", 0.6573, 0.3344, 0.9669], ["O", 0.8624, 0.2083, 0.8355], ["O", 0.9133, 0.0835, 0.714], ["Y", 0.9937, 0.7145, 0.6313], ["O", 0.9686, 0.6872, 0.9094], ["O", 0.8352, 0.1761, 0.6001], ["Sr", 0.2583, 0.8277, 0.9042], ["O", 0.9849, 0.5046, 0.6009], ["O", 0.3395, 0.1346, 0.7272], ["O", 0.9949, 0.5036, 0.9663], ["O", 0.3289, 0.1831, 0.5982], ["Sr", 0.8872, 0.2451, 0.7587], ["O", 0.3507, 0.6831, 0.6019], ["Sr", 0.2108, 0.5288, 0.7535], ["O", 0.9911, 0.3973, 0.7172], ["O", 0.8542, 0.7812, 0.6534], ["Y", 0.5242, 0.7966, 0.9388]]}, "structure_after_r2scan": {"lattice_angstrom": [[9.228, 5.328, 0.0], [-9.228, 5.328, 0.0], [0.0, 0.0, 48.401]], "sites_fractional": [["Si", 0.995, 0.4995, 0.5662], ["Si", 0.1628, 0.8297, 0.5659], ["Si", 0.004, 0.9989, 0.5673], ["Si", 0.1641, 0.3349, 0.5655], ["Si", 0.3371, 0.6694, 0.5676], ["Si", 0.331, 0.1683, 0.5646], ["Si", 0.4939, 0.4952, 0.5653], ["Si", 0.6682, 0.8352, 0.5672], ["Si", 0.4989, 0.0033, 0.5666], ["Si", 0.6618, 0.3333, 0.5665], ["Si", 0.8277, 0.663, 0.5648], ["Si", 0.8333, 0.1669, 0.566], ["C", 0.1664, 0.6651, 0.5541], ["C", 0.33, 0.9987, 0.5535], ["C", 0.1647, 0.1676, 0.5528], ["C", 0.3317, 0.5014, 0.553], ["C", 0.5021, 0.837, 0.5543], ["C", 0.498, 0.3325, 0.5523], ["C", 0.6622, 0.6659, 0.5535], ["C", 0.8351, 0.9997, 0.5542], ["C", 0.6657, 0.1676, 0.5536], ["C", 0.8296, 0.4984, 0.5528], ["C", 0.9972, 0.8301, 0.5532], ["C", 0.9975, 0.3344, 0.5532], ["Si", 0.1666, 0.666, 0.5146], ["Si", 0.3326, 0.9994, 0.5142], ["Si", 0.166, 0.1668, 0.5141], ["Si", 0.333, 0.5004, 0.5142], ["Si", 0.5007, 0.8341, 0.5147], ["Si", 0.4998, 0.3332, 0.5138], ["Si", 0.6656, 0.6667, 0.5142], ["Si", 0.8337, 0.9998, 0.5147], ["Si", 0.6664, 0.1667, 0.5144], ["Si", 0.8327, 0.4993, 0.514], ["Si", 0.9996, 0.8328, 0.5142], ["Si", 0.9995, 0.3337, 0.5142], ["C", 0.1667, 0.5, 0.5013], ["C", 0.3333, 0.8333, 0.5013], ["C", 0.1667, 1.0, 0.5013], ["C", 0.3333, 0.3333, 0.5013], ["C", 0.5, 0.6667, 0.5013], ["C", 0.5, 0.1667, 0.5013], ["C", 0.6667, 0.5, 0.5013], ["C", 0.8333, 0.8333, 0.5013], ["C", 0.6667, 1.0, 0.5013], ["C", 0.8333, 0.3333, 0.5013], ["C", 0.0, 0.6667, 0.5013], ["C", 0.0, 0.1667, 0.5013], ["Si", 0.1667, 0.5, 0.4621], ["Si", 0.3333, 0.8333, 0.4621], ["Si", 0.1667, 1.0, 0.4621], ["Si", 0.3333, 0.3333, 0.4621], ["Si", 0.5, 0.6667, 0.4621], ["Si", 0.5, 0.1667, 0.4621], ["Si", 0.6667, 0.5, 0.4621], ["Si", 0.8333, 0.8333, 0.4621], ["Si", 0.6667, 1.0, 0.4621], ["Si", 0.8333, 0.3333, 0.4621], ["Si", 0.0, 0.6667, 0.4621], ["Si", 0.0, 0.1667, 0.4621], ["C", 0.1667, 0.6667, 0.4491], ["C", 0.3333, 0.0, 0.4491], ["C", 0.1667, 0.1667, 0.4491], ["C", 0.3333, 0.5, 0.4491], ["C", 0.5, 0.8333, 0.4491], ["C", 0.5, 0.3333, 0.4491], ["C", 0.6667, 0.6667, 0.4491], ["C", 0.8333, 0.0, 0.4491], ["C", 0.6667, 0.1667, 0.4491], ["C", 0.8333, 0.5, 0.4491], ["C", 0.0, 0.8333, 0.4491], ["C", 0.0, 0.3333, 0.4491], ["Si", 0.1667, 0.6667, 0.4101], ["Si", 0.3333, 0.0, 0.4101], ["Si", 0.1667, 0.1667, 0.4101], ["Si", 0.3333, 0.5, 0.4101], ["Si", 0.5, 0.8333, 0.4101], ["Si", 0.5, 0.3333, 0.4101], ["Si", 0.6667, 0.6667, 0.4101], ["Si", 0.8333, 0.0, 0.4101], ["Si", 0.6667, 0.1667, 0.4101], ["Si", 0.8333, 0.5, 0.4101], ["Si", 0.0, 0.8333, 0.4101], ["Si", 0.0, 0.3333, 0.4101], ["C", 1.0, 0.5, 0.3972], ["C", 0.1667, 0.8333, 0.3972], ["C", 0.0, 0.0, 0.3972], ["C", 0.1667, 0.3333, 0.3972], ["C", 0.3333, 0.6667, 0.3972], ["C", 0.3333, 0.1667, 0.3972], ["C", 0.5, 0.5, 0.3972], ["C", 0.6667, 0.8333, 0.3972], ["C", 0.5, 1.0, 0.3972], ["C", 0.6667, 0.3333, 0.3972], ["C", 0.8333, 0.6667, 0.3972], ["C", 0.8333, 0.1667, 0.3972], ["Si", 1.0, 0.5, 0.3581], ["Si", 0.1667, 0.8333, 0.3581], ["Si", 0.0, 0.0, 0.3581], ["Si", 0.1667, 0.3333, 0.3581], ["Si", 0.3333, 0.6667, 0.3581], ["Si", 0.3333, 0.1667, 0.3581], ["Si", 0.5, 0.5, 0.3581], ["Si", 0.6667, 0.8333, 0.3581], ["Si", 0.5, 1.0, 0.3581], ["Si", 0.6667, 0.3333, 0.3581], ["Si", 0.8333, 0.6667, 0.3581], ["Si", 0.8333, 0.1667, 0.3581], ["C", 0.1667, 0.6667, 0.3451], ["C", 0.3333, 0.0, 0.3451], ["C", 0.1667, 0.1667, 0.3451], ["C", 0.3333, 0.5, 0.3451], ["C", 0.5, 0.8333, 0.3451], ["C", 0.5, 0.3333, 0.3451], ["C", 0.6667, 0.6667, 0.3451], ["C", 0.8333, 0.0, 0.3451], ["C", 0.6667, 0.1667, 0.3451], ["C", 0.8333, 0.5, 0.3451], ["C", 0.0, 0.8333, 0.3451], ["C", 0.0, 0.3333, 0.3451], ["H", 0.1667, 0.6667, 0.323], ["H", 0.3333, 0.0, 0.323], ["H", 0.1667, 0.1667, 0.323], ["H", 0.3333, 0.5, 0.323], ["H", 0.5, 0.8333, 0.323], ["H", 0.5, 0.3333, 0.323], ["H", 0.6667, 0.6667, 0.323], ["H", 0.8333, 0.0, 0.323], ["H", 0.6667, 0.1667, 0.323], ["H", 0.8333, 0.5, 0.323], ["H", 0.0, 0.8333, 0.323], ["H", 0.0, 0.3333, 0.323], ["Si", 0.002, 0.4998, 0.0002], ["Si", 0.1672, 0.8323, 0.9991], ["Si", 0.9994, 0.001, 0.0], ["Si", 0.1663, 0.333, 0.9984], ["Si", 0.3334, 0.6673, 0.9998], ["Si", 0.3339, 0.1655, 0.0075], ["Si", 0.5006, 0.5063, 0.0007], ["Si", 0.6734, 0.8345, 1.0], ["Si", 0.5022, 0.9937, 0.9987], ["Si", 0.6637, 0.3323, 0.9987], ["Si", 0.8355, 0.6676, 0.9988], ["Si", 0.8306, 0.165, 0.9994], ["C", 0.1676, 0.6676, 0.0131], ["C", 0.3361, 0.9988, 0.0125], ["C", 0.1672, 0.1674, 0.0129], ["C", 0.3306, 0.4989, 0.0127], ["C", 0.5025, 0.831, 0.013], ["C", 0.5, 0.3355, 0.0128], ["C", 0.6703, 0.6673, 0.0132], ["C", 0.8355, 0.0023, 0.0134], ["C", 0.6642, 0.166, 0.012], ["C", 0.8321, 0.4985, 0.0121], ["C", 0.0011, 0.8347, 0.0125], ["C", 0.0001, 0.3314, 0.0124], ["Si", 0.1666, 0.6666, 0.0518], ["Si", 0.3339, 0.999, 0.0525], ["Si", 0.166, 0.167, 0.0526], ["Si", 0.3322, 0.5001, 0.0517], ["Si", 0.5009, 0.8328, 0.0517], ["Si", 0.5007, 0.3342, 0.0527], ["Si", 0.6677, 0.6674, 0.0518], ["Si", 0.8333, 1.0, 0.0519], ["Si", 0.6667, 0.1666, 0.0513], ["Si", 0.833, 0.4995, 0.0514], ["Si", 0.9993, 0.8327, 0.0515], ["Si", 0.0002, 0.3331, 0.0515], ["C", 0.1667, 0.5, 0.0649], ["C", 0.3333, 0.8333, 0.0649], ["C", 0.1667, 1.0, 0.0649], ["C", 0.3333, 0.3333, 0.0649], ["C", 0.5, 0.6667, 0.0649], ["C", 0.5, 0.1667, 0.0649], ["C", 0.6667, 0.5, 0.0649], ["C", 0.8333, 0.8333, 0.0649], ["C", 0.6667, 1.0, 0.0649], ["C", 0.8333, 0.3333, 0.0649], ["C", 0.0, 0.6667, 0.0649], ["C", 0.0, 0.1667, 0.0649], ["Si", 0.1667, 0.5, 0.104], ["Si", 0.3333, 0.8333, 0.104], ["Si", 0.1667, 1.0, 0.104], ["Si", 0.3333, 0.3333, 0.104], ["Si", 0.5, 0.6667, 0.104], ["Si", 0.5, 0.1667, 0.104], ["Si", 0.6667, 0.5, 0.104], ["Si", 0.8333, 0.8333, 0.104], ["Si", 0.6667, 1.0, 0.104], ["Si", 0.8333, 0.3333, 0.104], ["Si", 0.0, 0.6667, 0.104], ["Si", 0.0, 0.1667, 0.104], ["C", 0.1667, 0.6667, 0.1171], ["C", 0.3333, 0.0, 0.1171], ["C", 0.1667, 0.1667, 0.1171], ["C", 0.3333, 0.5, 0.1171], ["C", 0.5, 0.8333, 0.1171], ["C", 0.5, 0.3333, 0.1171], ["C", 0.6667, 0.6667, 0.1171], ["C", 0.8333, 0.0, 0.1171], ["C", 0.6667, 0.1667, 0.1171], ["C", 0.8333, 0.5, 0.1171], ["C", 0.0, 0.8333, 0.1171], ["C", 0.0, 0.3333, 0.1171], ["Si", 0.1667, 0.6667, 0.1561], ["Si", 0.3333, 0.0, 0.1561], ["Si", 0.1667, 0.1667, 0.1561], ["Si", 0.3333, 0.5, 0.1561], ["Si", 0.5, 0.8333, 0.1561], ["Si", 0.5, 0.3333, 0.1561], ["Si", 0.6667, 0.6667, 0.1561], ["Si", 0.8333, 0.0, 0.1561], ["Si", 0.6667, 0.1667, 0.1561], ["Si", 0.8333, 0.5, 0.1561], ["Si", 0.0, 0.8333, 0.1561], ["Si", 0.0, 0.3333, 0.1561], ["C", 1.0, 0.5, 0.169], ["C", 0.1667, 0.8333, 0.169], ["C", 0.0, 0.0, 0.169], ["C", 0.1667, 0.3333, 0.169], ["C", 0.3333, 0.6667, 0.169], ["C", 0.3333, 0.1667, 0.169], ["C", 0.5, 0.5, 0.169], ["C", 0.6667, 0.8333, 0.169], ["C", 0.5, 1.0, 0.169], ["C", 0.6667, 0.3333, 0.169], ["C", 0.8333, 0.6667, 0.169], ["C", 0.8333, 0.1667, 0.169], ["Si", 1.0, 0.5, 0.2081], ["Si", 0.1667, 0.8333, 0.2081], ["Si", 0.0, 0.0, 0.2081], ["Si", 0.1667, 0.3333, 0.2081], ["Si", 0.3333, 0.6667, 0.2081], ["Si", 0.3333, 0.1667, 0.2081], ["Si", 0.5, 0.5, 0.2081], ["Si", 0.6667, 0.8333, 0.2081], ["Si", 0.5, 1.0, 0.2081], ["Si", 0.6667, 0.3333, 0.2081], ["Si", 0.8333, 0.6667, 0.2081], ["Si", 0.8333, 0.1667, 0.2081], ["C", 0.1667, 0.6667, 0.2211], ["C", 0.3333, 0.0, 0.2211], ["C", 0.1667, 0.1667, 0.2211], ["C", 0.3333, 0.5, 0.2211], ["C", 0.5, 0.8333, 0.2211], ["C", 0.5, 0.3333, 0.2211], ["C", 0.6667, 0.6667, 0.2211], ["C", 0.8333, 0.0, 0.2211], ["C", 0.6667, 0.1667, 0.2211], ["C", 0.8333, 0.5, 0.2211], ["C", 0.0, 0.8333, 0.2211], ["C", 0.0, 0.3333, 0.2211], ["H", 0.1667, 0.6667, 0.2432], ["H", 0.3333, 0.0, 0.2432], ["H", 0.1667, 0.1667, 0.2432], ["H", 0.3333, 0.5, 0.2432], ["H", 0.5, 0.8333, 0.2432], ["H", 0.5, 0.3333, 0.2432], ["H", 0.6667, 0.6667, 0.2432], ["H", 0.8333, 0.0, 0.2432], ["H", 0.6667, 0.1667, 0.2432], ["H", 0.8333, 0.5, 0.2432], ["H", 0.0, 0.8333, 0.2432], ["H", 0.0, 0.3333, 0.2432], ["O", 0.3962, 0.6464, 0.7844], ["Y", 0.3848, 0.6573, 0.6888], ["Y", 0.0326, 0.8652, 0.9392], ["O", 0.9464, 0.9709, 0.9074], ["Sr", 0.1668, 0.5258, 0.6302], ["Sr", 0.9689, 0.3929, 0.8741], ["O", 0.0089, 0.0177, 0.9664], ["Sr", 0.4273, 0.8775, 0.7707], ["O", 0.1769, 0.8422, 0.9661], ["O", 0.2398, 0.4033, 0.8312], ["O", 0.2161, 0.6003, 0.8719], ["Sr", 0.9507, 0.66, 0.7685], ["O", 0.6711, 0.4686, 0.9085], ["O", 0.2269, 0.9991, 0.9111], ["O", 0.8751, 0.3152, 0.9179], ["O", 0.6754, 0.8331, 0.6022], ["O", 0.5348, 0.9295, 0.9025], ["O", 0.3899, 0.8902, 0.8229], ["O", 0.6618, 0.3708, 0.7107], ["O", 0.6556, 0.3345, 0.6002], ["Y", 0.7884, 0.3006, 0.6266], ["O", 0.5023, 0.5153, 0.9678], ["O", 0.5539, 0.5475, 0.8515], ["Y", 0.5895, 0.3777, 0.8668], ["O", 0.694, 0.4665, 0.7769], ["O", 0.1638, 0.3408, 0.5992], ["O", 0.4915, 0.0125, 0.6008], ["Y", 0.847, 0.4962, 0.9387], ["O", 0.3844, 0.3046, 0.889], ["Sr", 0.6257, 0.1455, 0.9331], ["O", 0.1809, 0.9044, 0.7802], ["O", 0.3351, 0.6684, 0.966], ["Sr", 0.2226, 0.6241, 0.8211], ["O", 0.074, 0.1875, 0.7768], ["O", 0.8499, 0.672, 0.9649], ["O", 0.8132, 0.6521, 0.5989], ["O", 0.1058, 0.2887, 0.6543], ["O", 0.28, 0.7946, 0.6582], ["Sr", 0.4778, 0.4891, 0.8033], ["Y", 0.3056, 0.318, 0.6272], ["Y", 0.6418, 0.6453, 0.6258], ["O", 0.3846, 0.2163, 0.7852], ["O", 0.9195, 0.4994, 0.6552], ["Y", 0.9668, 0.1555, 0.936], ["O", 0.4439, 0.5288, 0.6551], ["O", 0.633, 0.1206, 0.7558], ["O", 0.1592, 0.3186, 0.9643], ["O", 0.1258, 0.2972, 0.8987], ["O", 0.8196, 0.1573, 0.9659], ["O", 0.539, 0.1911, 0.8403], ["Sr", 0.9074, 0.0522, 0.6325], ["O", 0.1575, 0.8243, 0.6005], ["O", 0.0203, 0.9939, 0.6005], ["Y", 0.4741, 0.4128, 0.9307], ["O", 0.4989, 0.9728, 0.9655], ["Y", 0.5619, 0.2765, 0.7514], ["Sr", 0.6045, 0.0058, 0.8535], ["O", 0.6005, 0.8196, 0.6863], ["Y", 0.1965, 0.0905, 0.7603], ["Sr", 0.5277, 0.8776, 0.6337], ["O", 0.3249, 0.7502, 0.7239], ["Sr", 0.7778, 0.3537, 0.8129], ["Y", 0.3166, 0.0072, 0.6248], ["Sr", 0.6799, 0.0632, 0.702], ["Y", 0.8834, 0.4968, 0.6988], ["O", 0.9709, 0.7113, 0.7177], ["Sr", 0.8166, 0.8119, 0.6991], ["O", 0.691, 0.8398, 0.9667], ["O", 0.485, 0.4822, 0.5993], ["Sr", 0.1707, 0.4995, 0.9344], ["O", 0.2969, 0.4403, 0.7109], ["O", 0.8218, 0.494, 0.8527], ["Y", 0.0805, 0.2703, 0.6967], ["O", 0.4322, 0.5805, 0.9149], ["O", 0.013, 0.4838, 0.7833], ["O", 0.7085, 0.119, 0.6556], ["O", 0.3116, 0.149, 0.6565], ["Y", 0.1601, 0.114, 0.8862], ["O", 0.1455, 0.062, 0.8407], ["Y", 0.0646, 0.1989, 0.8214], ["Sr", 0.8334, 0.6985, 0.8801], ["Y", 0.3264, 0.0518, 0.8196], ["Sr", 0.4384, 0.3322, 0.6904], ["Y", 0.339, 0.4837, 0.8741], ["Sr", 0.2272, 0.8847, 0.7012], ["O", 0.6464, 0.3346, 0.9646], ["O", 0.8633, 0.1898, 0.8335], ["O", 0.9132, 0.0631, 0.7127], ["Y", 0.974, 0.6899, 0.6278], ["O", 0.9957, 0.6768, 0.9109], ["O", 0.8357, 0.1697, 0.5999], ["Sr", 0.2666, 0.8124, 0.8991], ["O", 0.9808, 0.5012, 0.6005], ["O", 0.3425, 0.1378, 0.7261], ["O", 0.0062, 0.5001, 0.9669], ["O", 0.331, 0.1726, 0.5986], ["Sr", 0.8917, 0.2301, 0.7592], ["O", 0.3515, 0.6793, 0.6011], ["Sr", 0.2163, 0.5214, 0.7515], ["O", 0.9779, 0.3773, 0.7168], ["O", 0.8428, 0.7561, 0.653], ["Y", 0.5225, 0.7889, 0.9401]]}, "definitions": "The barrier for holes is the channel's valence edge less the insulator's, and that for electrons is the insulator's conduction edge less the channel's. By our own rule, the glass's valence edge passes over one filled level for every 20 anions, which in oxides usually puts it 0.2 to 0.7 eV under the highest, and with nitrogen can put it further. Its conduction edge passes over up to as many empty levels that are spread over fewer than ten atoms.", "run_times": ["r²SCAN and HSE06 on the channel's crystal (8 atoms): 8 s on 16 vCPUs (Intel Xeon).", "melt, quench and vibrations of the glass with PET-MAD, 6 runs (99 atoms): 1,031 to 2,502 s each on 4 vCPUs (AMD EPYC).", "r²SCAN relaxation of the glass in the DFT code, 6 runs (99 atoms): 324 to 626 s each on 16 vCPUs (AMD EPYC, Intel Xeon).", "levels of the glass in the DFT code, once with HSE06 and twice with dielectric-dependent PBE0, 6 runs (99 atoms): 222 to 485 s each on 16 vCPUs (AMD EPYC, Intel Xeon).", "melt and quench of the insulator on the channel with PET-MAD, 10 runs (270 atoms): 1,021 to 1,315 s each on 16 vCPUs (AMD EPYC).", "r²SCAN relaxation of the stack in the DFT code, 10 runs (366 atoms): 287 to 1,108 s each on 16 vCPUs (Intel Xeon)."]}